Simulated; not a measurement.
{"property": "binding energies and charge levels of a defect pair", "host": "α-quartz SiO₂", "formula": "SiO2", "space_group": "P3_221", "defect": "B on a site of Si next to Zr on a site of Si", "symbol": "B_Si–Zr_Si", "method": "The defects' values and the gaps are calculated by DFT, and not measured. The main ones are the hybrid HSE06's, with PBE0's and r²SCAN's beside them where those were obtained. The program is the DFT code, a plane-wave PAW code, at 420 eV, with one mean-value k-point in each supercell. In every functional the cell is held at r²SCAN's lattice, and the host's sites and the distances between them are r²SCAN's. At each charge r²SCAN relaxed many starts in the small cell (sites, bonds made or broken, spins and random moves), and the best of those in the main cell. HSE06 then relaxed the best few at the charges that might be stable, with further starts where a carrier might settle on one atom. PBE0, whose gap is wider, relaxed HSE06's lowest states again. Charged cells have Kumagai and Oba's correction (Phys. Rev. B 89, 195205), by our own code, with the static permittivity. Band edges are the perfect crystal's in the same functional, a hybrid's from a coarse mesh plus r²SCAN's change to a fine one, and they aren't shifted to the measured gap. As a check of the size, r²SCAN's lowest structures were relaxed again in the large cell. There is no spin–orbit coupling, dispersion term or vibrational energy. Each run's spin is collinear and fixed. Open shells with no net spin were tried only on dangling bonds in a covalent crystal, or where some moments had turned over by themselves. Holes on separate anions were mostly tried only with parallel spins, so their net spin is undecided.", "known_error": "Against 60 measured levels of pairs, most of them in Si and none a deep one in an oxide, this method's HSE06 missed by 0.09 eV on average and by at most 0.42, so close levels or spins may be in the wrong order, and 14 of the 60 came out metastable or at or beyond a band's edge. Against 18 measured binding energies HSE06 missed by 0.21 eV on average and by at most 0.74, nearly always binding too strongly. Other functionals' values weren't checked against measurements. Levels in wide-gap oxides and nitrides are probably less sure, since they move with the share of exact exchange. The large cell moved about 95% of r²SCAN's levels and bindings by 0.09 eV or less, though it tends to move a layered host's further. Searching 61 defects again, with three times the random moves, found a lower state in HSE06 for 5 of them, by 0.2 to 0.5 eV, and at 7 of 183 stable charges.", "definitions": "The two parts are nearest neighbours of their kinds of site, and an interstitial lies beside its partner or on an atom beside it. A binding energy is the separate parts' energy less the pair's, so it's positive where they attract. At a fixed charge the parts share it in the cheapest way that their counted states allow, which may leave a hole (h⁺) or an electron (e⁻) to the crystal. At a given Fermi level each has its own stable charge, and electrons come and go at that level. A neutral defect is the lowest of its neutral state and its charged ones with their carriers given to the crystal, at the band's edge or self-trapped. Each charge has the lowest sites, shape and spin that were found for it, so a level may join states on unlike sites. Levels are thermodynamic. Stable charges, structures and unlabelled values are HSE06's. A level at or just beyond an edge is of a localised state, and may lie inside the real gap, above all where HSE06's is too narrow. Another functional's values are for the same charges, from its own valence band, and may lie outside its own gap. They're left out where no such state was obtained in it, or its lowest isn't counted. A state isn't counted if a carrier has over 30% of its weight spread on the far half of the atoms, so shallow, hydrogen-like levels are missing, and such a donor or acceptor shows as charged across the gap. Nor is one in which the host breaks down at an extreme charge, by joining its anions with more holes than the parts bring or by further atoms leaving their sites, though most that have a milder charge's shape do count, as do most pairs with v_O at +2. Such states weren't searched in full. A state's energy is its cell's less the perfect cell's, with its electrons exchanged at the valence band's top and no reservoir for its atoms. Its nearest atoms are in Å from its middle. An atom's moment is the spin in its share of the cell, which can be a neighbour's dangling bond's. A small v is a vacancy.", "notes_with_values_in_HSE06_unless_they_name_another_method": ["Some of these results are doubtful; see the notes after them."], "band_gap_eV": {"HSE06": 7.78, "PBE0": 8.55, "r2SCAN": 6.6}, "binding_energies": {"at_fixed_charge": [{"reaction": "B_Si(+1) + Zr_Si(0) → B_Si–Zr_Si(+1)", "doubt": "Undecided, since in HSE06 it would move by +1.0 eV with the rearranged states that aren't counted.", "binding_eV": {"HSE06": 0.58, "PBE0": 0.59, "r2SCAN": 0.44, "r2SCAN_in_the_large_cell": 0.35}}, {"reaction": "B_Si(0) + Zr_Si(0) → B_Si–Zr_Si(0)", "binding_eV": {"HSE06": 0.48, "PBE0": 0.47, "r2SCAN": 0.47, "r2SCAN_in_the_large_cell": 0.41}}, {"reaction": "B_Si(-1) + Zr_Si(0) → B_Si–Zr_Si(-1)", "binding_eV": {"HSE06": 0.31, "PBE0": 0.31, "r2SCAN": 0.32, "r2SCAN_in_the_large_cell": 0.27}}], "by_fermi_level_in_HSE06": [{"fermi_level": "the valence band's top", "reaction": "B_Si(+1) + Zr_Si(0) → B_Si–Zr_Si(+1)", "binding_eV": {"HSE06": 0.58}}, {"fermi_level": "mid-gap", "reaction": "B_Si(-1) + Zr_Si(0) → B_Si–Zr_Si(-1)", "binding_eV": {"HSE06": 0.31}}, {"fermi_level": "the conduction band's bottom", "reaction": "B_Si(-1) + Zr_Si(-1) → B_Si–Zr_Si(-1) + e⁻", "binding_eV": {"HSE06": 0.03}}], "between_neutral_defects_in_HSE06": {"binding_eV": {"HSE06": 0.48}, "with_their_carriers_in_the_crystal": []}}, "stable_charges_in_HSE06": [1, 0, -1], "charge_transition_levels": [{"transition": "(+1/0)", "above_valence_band_eV": {"HSE06": 0.36, "PBE0": 0.74, "r2SCAN": -0.15, "r2SCAN_in_the_large_cell": -0.17}, "below_conduction_band_in_HSE06_eV": 7.42}, {"transition": "(0/-1)", "above_valence_band_eV": {"HSE06": 2.06, "PBE0": 2.46, "r2SCAN": 1.32, "r2SCAN_in_the_large_cell": 1.32}, "below_conduction_band_in_HSE06_eV": 5.72}], "parts_alone": {"B_Si": {"stable_charges_in_HSE06": [1, 0, -1], "charge_transition_levels": [{"transition": "(+1/0)", "above_valence_band_eV": {"HSE06": 0.26, "PBE0": 0.63, "r2SCAN": -0.12, "r2SCAN_in_the_large_cell": -0.11}, "below_conduction_band_in_HSE06_eV": 7.52}, {"transition": "(0/-1)", "above_valence_band_eV": {"HSE06": 1.89, "PBE0": 2.29, "r2SCAN": 1.17, "r2SCAN_in_the_large_cell": 1.18}, "below_conduction_band_in_HSE06_eV": 5.89}]}, "Zr_Si": {"stable_charges_in_HSE06": [0, -1], "charge_transition_levels": [{"transition": "(0/-1)", "above_valence_band_eV": {"HSE06": 7.5, "PBE0": 7.9, "r2SCAN": 6.55, "r2SCAN_in_the_large_cell": 6.57}, "below_conduction_band_in_HSE06_eV": 0.28}]}}, "states": [{"method": "HSE06", "charge": 1, "stable_for_fermi_levels_eV": [0.0, 0.36], "net_spin_μB": 2, "structure": "One B lies on a 4-fold site of Si, with 4 O at 1.43 to 1.45 Å. One Zr lies on a 4-fold site of Si, with 4 O at 1.90 to 2.08 Å. Those two atoms are 3.29 Å apart. Its largest moments, in μB, are 0.65 on O, 0.56 on O, 0.35 on O and 0.35 on O.", "energy_eV": {"HSE06": -3065.991}, "of_which_Kumagai_Oba_correction_eV": 0.431, "nearest_atoms": ["B 0.87 -1.04 0.94", "Zr -0.87 1.04 -0.94", "O 1.08 -1.96 -0.13", "O 0.32 0.22 0.56", "O -0.12 -1.38 1.91", "O 2.23 -0.85 1.39", "O -1.93 2.43 -0.20", "O -1.98 -0.24 -1.80", "O 0.36 1.78 -2.20"], "next_state_found": {"method": "HSE06", "higher_by_eV": {"HSE06": 0.03}, "net_spin_μB": 2, "structure": "One B lies 0.44 Å from a 4-fold site of Si, with 4 O at 1.36 to 1.49 Å. One Zr lies on a 4-fold site of Si, with 4 O at 1.90 to 2.04 Å. Those two atoms are 3.38 Å apart. Its largest moments, in μB, are 0.62 on O, 0.61 on O and 0.61 on O."}}, {"method": "HSE06", "charge": 0, "stable_for_fermi_levels_eV": [0.36, 2.06], "net_spin_μB": 1, "structure": "One B lies on a 4-fold site of Si, with 4 O at 1.40 to 1.49 Å. One Zr lies 0.35 Å from a 4-fold site of Si, with 5 O at 1.91 to 2.84 Å. Those two atoms are 2.96 Å apart. Its largest moments, in μB, are 0.60 on O and 0.38 on O.", "energy_eV": {"HSE06": -3065.627}, "of_which_Kumagai_Oba_correction_eV": 0, "nearest_atoms": ["B -0.49 1.05 0.92", "Zr 0.49 -1.05 -0.92", "O -1.22 0.90 2.10", "O 0.94 0.89 1.11", "O -0.98 0.17 -0.15", "O -0.76 2.24 0.05", "O 1.66 -1.94 0.32", "O 1.63 -0.49 -2.35", "O -0.48 -2.46 -1.78"], "next_state_found": {"method": "HSE06", "higher_by_eV": {"HSE06": 0.03}, "net_spin_μB": 1, "structure": "One B lies 0.31 Å from a 4-fold site of Si, with 4 O at 1.40 to 1.51 Å. One Zr lies on a 4-fold site of Si, with 4 O at 1.91 to 2.03 Å. Those two atoms are 3.18 Å apart. Its largest moments, in μB, are 0.57 on O and 0.41 on O."}}, {"method": "HSE06", "charge": -1, "stable_for_fermi_levels_eV": [2.06, 7.78], "net_spin_μB": 0, "structure": "One B lies on a 4-fold site of Si, with 4 O at 1.45 to 1.48 Å. One Zr lies 0.30 Å from a 4-fold site of Si, with 4 O at 1.88 to 1.96 Å. Those two atoms are 3.05 Å apart.", "energy_eV": {"HSE06": -3063.563}, "of_which_Kumagai_Oba_correction_eV": 0.279, "nearest_atoms": ["B -0.45 1.16 0.89", "Zr 0.45 -1.16 -0.89", "O -0.66 0.18 -0.17", "O -1.20 0.75 2.07", "O -0.86 2.46 0.37", "O 0.99 1.17 1.26", "O 1.67 -1.94 0.42", "O -0.60 -2.58 -1.72", "O 1.62 -0.58 -2.34"], "next_state_found": {"method": "HSE06", "higher_by_eV": {"HSE06": 0.05}, "net_spin_μB": 0, "structure": "One B lies on a 4-fold site of Si, with 4 O at 1.45 to 1.49 Å. One Zr lies 0.31 Å from a 4-fold site of Si, with 4 O at 1.88 to 1.95 Å. Those two atoms are 3.04 Å apart."}}, {"method": "HSE06", "charge": -2, "stable_for_fermi_levels_eV": null, "net_spin_μB": 1, "structure": "One B lies on a 4-fold site of Si, with 4 O at 1.42 to 1.50 Å. One Zr lies 0.32 Å from a 4-fold site of Si, with 4 O at 1.94 to 2.06 Å. Those two atoms are 3.01 Å apart. Its largest moments, in μB, are 0.62 on Zr.", "energy_eV": {"HSE06": -3055.036}, "of_which_Kumagai_Oba_correction_eV": 1.262}], "search": {"charges_tried": [-3, -2, -1, 0, 1, 2], "r2SCAN_relaxations_in_the_small_cell": 277, "r2SCAN_relaxations_in_the_main_cell": 53, "HSE06_relaxations": 33}, "host_crystal": {"lattice": "relaxed in r²SCAN", "primitive_cell_Å": ["4.9208 0.0000 0.0000", "-2.4604 4.2615 0.0000", "0.0000 0.0000 5.4165"], "atoms_Å": ["Si 2.3079 0.0000 3.6110", "Si -1.1539 1.9987 1.8055", "Si 1.3064 2.2628 0.0000", "O -1.0889 3.1153 2.9720", "O 0.3069 1.7608 1.1665", "O 0.7820 3.6469 4.7775", "O 3.2424 0.6146 2.4444", "O 1.3715 1.1462 4.2499", "O 2.7673 2.5007 0.6389"], "static_permittivity_in_r2SCAN_xx_yy_zz": [4.4, 4.4, 4.6], "supercells": {"small": {"atoms": 72, "nearest_image_Å": 10.1}, "main": {"atoms": 144, "nearest_image_Å": 13, "matrix": [[-2, 1, 0], [-2, -3, 0], [2, 1, 2]], "k_point": [0.23, -0.23, -0.25]}, "large": {"atoms": 288, "nearest_image_Å": 16.9}}}, "notes_on_the_results": {"notes_with_values_in_HSE06_unless_they_name_another_method": ["B_Si–Zr_Si(+1) has a state in which atoms of the host have joined or left their sites to take the further holes, which isn't counted. It would lie under the less positive charges for a Fermi level below 1.39 eV. The state that is given lies 1.03 eV above it.", "B_Si(+2) has a state in which atoms of the host have joined or left their sites to take the further holes, which isn't counted. It would lie under the less positive charges for a Fermi level below 0.50 eV.", "Zr_Si(-2) has a state in which atoms of the host have left their sites to take the further electrons, which isn't counted. It would lie under the more positive charges for a Fermi level above 7.19 eV."]}, "run_times": ["search of many r²SCAN relaxations, four at a time, in the small cell, 8 runs (72 atoms): 672 to 1,520 s each on 16 vCPUs (AMD EPYC, Intel Xeon).", "r²SCAN relaxation, in the main cell, 54 runs: 29 to 271 s each on 8 vCPUs (AMD EPYC).", "HSE06 band edges, in the primitive cell (9 atoms): 14 s on 32 vCPUs (AMD EPYC).", "r²SCAN band edges, in the primitive cell, 2 runs (9 atoms): 5 to 16 s each on 32 vCPUs (AMD EPYC).", "HSE06 relaxation, in the main cell, 34 runs: 5 to 24 s each on one H100.", "r²SCAN relaxation, in the large cell: 27 s on 32 vCPUs (AMD EPYC).", "r²SCAN relaxation, in the large cell, 3 runs: 5 to 9 s each on one H100.", "PBE0 relaxation, in the main cell, 4 runs: 5 to 10 s each on one H100.", "PBE0 band edges, in the primitive cell (9 atoms): 12 s on 32 vCPUs (AMD EPYC)."]}